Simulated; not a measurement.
{"title": "As (adatom) + Si (top layer) → As (top layer) + Si (adatom), on Si₀.₇₅Ge₀.₂₅(001)-2×1, strained to the lattice of Si (−1.0%), with its path", "sort": "an adatom's exchange into the top layer", "process": "epitaxy on Si₀.₇₅Ge₀.₂₅ from the vapour, or its doping, pretreatment or contamination", "equation": "As (adatom) + Si (top layer) → As (top layer) + Si (adatom)", "surface": "Si₀.₇₅Ge₀.₂₅(001)-2×1, strained to the lattice of Si (−1.0%): rows of dimers, eight to a cell. It is clean. Before the step it holds one adatom, in the lowest place that was found outside the top layer. The displaced atom ends wherever the lowest path that was found leaves it, which needn't be its own lowest place.", "series": [{"series": "an adatom's exchange into the top layer, as the crystal changes (dopant: As; face: (001)-2×1; cover: none; strain: that of growth on Si)", "what_changes": "the crystal", "here": "Si₀.₇₅Ge₀.₂₅"}, {"series": "an adatom's exchange into the top layer, as the dopant changes (crystal: Si₀.₇₅Ge₀.₂₅; face: (001)-2×1; cover: none; strain: that of growth on Si)", "what_changes": "the dopant", "here": "As"}], "method": {"slab": "The slab has 7 atomic layers, and was built, before its strain, at the weighted mean of the r²SCAN+rVV10 lattice constants of Si and Ge. Its atoms are in one fixed random arrangement, apart from the site's, and other arrangements would give other values. Its lowest two layers are held, as is the underside's ending of H. The top's reconstruction and cover were chosen, and weren't tested against others. For this record DFT relaxed all but the 64 held atoms of the slab's 145 (Ge₂₇Si₈₅AsH₃₂), in a periodic cell of 15.37 by 15.37 Å at 90° (2.36 nm²) that is 25 Å high.", "dft": "Plane-wave PAW DFT in our DFT code, with a cutoff of 510 eV (around which the plane waves fade out), the single k-point (0.25, 0.25), Gaussian smearing of 0.02 eV and a dipole correction. Structures were converged on r²SCAN+rVV10's own forces, to 0.03 eV/Å unless a doubt says otherwise, by our optimiser, in which a learned potential only chooses the next point. Each energy is then a single point with a search for lower electronic states, magnetic ones included. The values in HSE06-D3(BJ), rev-vdW-DF2 and RPBE are such single points on r²SCAN+rVV10's structures, and not those methods' own minima or saddles. RPBE has no dispersion term, so can put a state that dispersion binds, as it does a large adsorbed molecule, far too high.", "search": "Paths were searched with the potential PET-MAD (PET-MAD-S 1.6, learned from r²SCAN without spin), with D3(BJ) added. It relaxed 32 chains of images to 8 given ends, and found 29 paths, repeats included. 4 of the lowest paths were then tried in DFT. The record gives one that runs downhill from the gas if there is one, and otherwise the lowest, preferring those without side reactions. Each saddle has a negative curvature in DFT, and was followed down on both sides. A lower path, or another reaction altogether, may exist.", "zero_point_terms": "They are harmonic, from the vibrations of 6 atoms at and around the reacting bonds, with all the others held. Each is for r²SCAN+rVV10's own states, and needn't suit a method whose value is between others. ", "warnings": "The optimiser's points go through the program's interface for dynamics, which can warn of a trajectory's energy whenever the search jumps to an unrelated structure. A real change of electronic state at a given structure shows against its single point, and is then listed as a doubt."}, "known_errors": ["This sort of step hasn't been checked against measurements. Where 17 of our saddles' energies from the gas were set against experiments, mostly for small molecules on silicon and metals, r²SCAN+rVV10 was off by 0.38 eV on average (70% of their mean size), and too low in 16. On the same structures the error was 0.30 eV (55%) in rev-vdW-DF2, 0.28 eV (51%) in RPBE.", "In 94 random steps of this kind, a second search with two to four times the tries found a path more than 0.1 eV lower, or one with no barrier, in 6, where barriers averaged 1.0 eV. Six slower ones hadn't ended, and neither search can find a mechanism that wasn't among its routes.", "On our structures, mostly of non-metals, VASP's single points repeated 133 of r²SCAN+rVV10's barriers to 0.008 eV on average (1% of their mean size), and 159 reaction energies to 0.012 eV (1%). A finer k-mesh moved such values by under 0.01 eV on average (under 1%), and by 0.17 eV at most.", "Energies are electronic ones, extrapolated to no smearing, with no zero-point, thermal or entropy terms and no spin–orbit coupling. They hold for this slab and coverage, and the slab's size wasn't varied for this case."], "doubts": ["Some of these results are doubtful; see the notes after them."], "reacting_bonds": {"site_and_mechanism": "the As adatom takes a top Si atom's place, and pushes it out onto the surface"}, "outcome": "Two saddles were found on the path.", "values": [{"quantity": "barrier", "definition": "The energy of saddle 2 less that of the surface before the step. It's the path's largest rise from a minimum to a later saddle.", "eV": {"r²SCAN+rVV10": 1.34, "HSE06-D3(BJ)": 1.6, "rev-vdW-DF2": 1.2, "RPBE": 1.26}, "agreement": "The slab's 3 methods with dispersion span 0.40 eV, or 30% of r²SCAN+rVV10's value.", "zero_point_term_to_add_eV": {"r²SCAN+rVV10": -0.03}}, {"quantity": "reverse barrier", "definition": "The energy of saddle 2 less that of the path's end. It's the largest such rise on the way back from the path's end.", "eV": {"r²SCAN+rVV10": 1.18, "HSE06-D3(BJ)": 1.31, "rev-vdW-DF2": 1.17, "RPBE": 1.2}, "agreement": "The slab's 3 methods with dispersion span 0.14 eV, or 12% of r²SCAN+rVV10's value.", "zero_point_term_to_add_eV": {"r²SCAN+rVV10": -0.02}}, {"quantity": "reaction energy", "definition": "The energy of the path's end less that of the surface before the step. It's negative where the step releases energy. The product is the minimum in which this path ends, and may not be the lowest.", "eV": {"r²SCAN+rVV10": 0.16, "HSE06-D3(BJ)": 0.3, "rev-vdW-DF2": 0.04, "RPBE": 0.06}, "agreement": "The slab's 3 methods with dispersion agree on the sign, and span 0.26 eV, or 162% of r²SCAN+rVV10's value. RPBE, without dispersion, has the same sign as r²SCAN+rVV10.", "zero_point_term_to_add_eV": {"r²SCAN+rVV10": -0.01}}, {"quantity": "reaction energy to the lowest product found", "definition": "The same equation's energy, to the lowest product of a separate search over sites and conformers, which a learned potential proposed and DFT relaxed. No path to that product was calculated. This case's series take this value. In it Si4 is bonded to Si3, Si15 and Si31; As145 is bonded to Si20, Si3 and Ge32.", "eV": {"r²SCAN+rVV10": -0.31, "HSE06-D3(BJ)": -0.3, "rev-vdW-DF2": -0.28, "RPBE": -0.29}, "agreement": "The slab's 3 methods with dispersion agree on the sign, and span 0.03 eV, or 10% of r²SCAN+rVV10's value. RPBE, without dispersion, has the same sign as r²SCAN+rVV10."}], "rate_constants": {"about": "log₁₀ of rates in s⁻¹ over one saddle at one site, by harmonic transition-state theory. Each takes its method's energies, and r²SCAN+rVV10's quantum vibrations of the atoms that the zero-point terms cover, with those under 50 cm⁻¹ raised to that. The spread is that of the methods with dispersion. It isn't the whole error, since tunnelling, other paths, anharmonic motion and the other atoms' entropy are left out. None is given where a barrier is too low for the theory, or from a molecule that the method binds by under 3kT. They haven't been checked against measurements, and aren't rates of growth or etching.", "tables": [{"of": "From the surface before the step over saddle 2. ", "rates": [{"celsius": 400, "log10_per_second": {"r²SCAN+rVV10": 3.3, "HSE06-D3(BJ)": 1.3, "rev-vdW-DF2": 4.3, "RPBE": 3.9}, "spread_in_decades": 3.0}, {"celsius": 600, "log10_per_second": {"r²SCAN+rVV10": 5.6, "HSE06-D3(BJ)": 4.0, "rev-vdW-DF2": 6.3, "RPBE": 6.0}, "spread_in_decades": 2.3}, {"celsius": 800, "log10_per_second": {"r²SCAN+rVV10": 7.0, "HSE06-D3(BJ)": 5.8, "rev-vdW-DF2": 7.6, "RPBE": 7.4}, "spread_in_decades": 1.8}, {"celsius": 1000, "log10_per_second": {"r²SCAN+rVV10": 8.0, "HSE06-D3(BJ)": 6.9, "rev-vdW-DF2": 8.5, "RPBE": 8.3}, "spread_in_decades": 1.6}]}, {"of": "Backwards from the path's end over saddle 2.", "rates": [{"celsius": 400, "log10_per_second": {"r²SCAN+rVV10": 4.2, "HSE06-D3(BJ)": 3.3, "rev-vdW-DF2": 4.4, "RPBE": 4.1}, "spread_in_decades": 1.1}, {"celsius": 600, "log10_per_second": {"r²SCAN+rVV10": 6.3, "HSE06-D3(BJ)": 5.5, "rev-vdW-DF2": 6.4, "RPBE": 6.2}, "spread_in_decades": 0.9}, {"celsius": 800, "log10_per_second": {"r²SCAN+rVV10": 7.5, "HSE06-D3(BJ)": 6.9, "rev-vdW-DF2": 7.6, "RPBE": 7.5}, "spread_in_decades": 0.7}, {"celsius": 1000, "log10_per_second": {"r²SCAN+rVV10": 8.4, "HSE06-D3(BJ)": 7.9, "rev-vdW-DF2": 8.5, "RPBE": 8.4}, "spread_in_decades": 0.6}]}]}, "notes": ["Where two minima follow each other on the path, the saddle between them wasn't located. They can differ in conformation or in bonding.", "HSE06-D3(BJ)'s values are less sure, since the program warned of the surface before the step, saddle 1, saddle 2 and the path's end (dispersion reference change)."], "states": {"about": "All of these are r²SCAN+rVV10's, unless a key names another method. An atom's number is its place in the cell, and a bonded neighbour is any atom within about 1.3 times the sum of the covalent radii, which at a saddle can be a mere contact. Energies count from the surface before the step, with any arriving gas far away. An imaginary wavenumber is from DFT's curvature along a direction that the optimiser's model gave, so its size is a lower limit. Bader's charges are left out where their basins were doubtful, and on a slab with covalent bonds between like atoms, where their signs can mislead. Löwdin's are on another scale, and are too positive by the electrons that their orbitals miss, as their mean shows. Atoms' moments are Hirshfeld's. A slab's gap and edges are those of the whole thin slab at its k-points, surface states and underside included, so they aren't the material's own. Those points omit Γ, so they can overstate even the slab's gap, and serve only to compare states. The dipole is the whole cell's, and is positive where its positive end is on top.", "in_order": [{"state": "the surface before the step", "is": "a minimum", "energy_eV": 0.0, "bonded_neighbours_Å": {"Si8": "Si24 2.39, Si20 2.41, As145 2.43, Ge7 2.46", "As145": "Si4 2.37, Si20 2.40, Si8 2.43"}, "loewdin_charges_e": {"Si8": 0.19, "As145": -0.03, "mean of all atoms": 0.04}, "moments_muB": {"cell": 1.0, "Si3": 0.54}, "gap_eV": {"r²SCAN+rVV10": 0.61, "HSE06-D3(BJ)": 0.96}, "band_edges_from_the_vacuum_eV": {"r²SCAN+rVV10": {"highest_filled": -5.19, "lowest_empty": -4.58}, "HSE06-D3(BJ)": {"highest_filled": -5.32, "lowest_empty": -4.36}}, "dipole_e_Å": -0.23}, {"state": "the path's start", "is": "a minimum", "energy_eV": 0.0}, {"state": "saddle 1", "is": "a saddle", "energy_eV": 1.19, "imaginary_wavenumber_per_cm": 85, "bonded_neighbours_Å": {"Si8": "As145 2.24, Ge7 2.37, Si24 2.40", "As145": "Si8 2.24, Si20 2.41, Si24 2.91"}, "loewdin_charges_e": {"Si8": 0.3, "As145": -0.04, "mean of all atoms": 0.04}, "moments_muB": {"cell": 1.0, "As145": 0.26, "Si8": 0.18}, "gap_eV": {"r²SCAN+rVV10": 0.4, "HSE06-D3(BJ)": 0.68}, "dipole_e_Å": -0.26, "other_bonds_since_the_reactants": "Si24–As145 formed, and Si4–As145 and Si8–Si20 parted"}, {"state": "intermediate 1", "is": "a minimum", "energy_eV": 0.9, "other_bonds_since_the_reactants": "Si8–Ge23 and Si24–As145 formed, and Si4–As145, Si8–Si20 and Si8–Si24 parted"}, {"state": "intermediate 2", "is": "a minimum", "energy_eV": 0.85, "other_bonds_since_the_reactants": "Si4–Si8 and Si24–As145 formed, and Si4–As145 and Si8–Si24 parted"}, {"state": "saddle 2", "is": "a saddle", "energy_eV": 1.34, "imaginary_wavenumber_per_cm": 124, "bonded_neighbours_Å": {"Si8": "Si4 2.42, Si3 2.65, As145 2.50, Ge7 2.54", "As145": "Si20 2.35, Si24 2.43, Si8 2.50"}, "loewdin_charges_e": {"Si8": 0.21, "As145": -0.12, "mean of all atoms": 0.04}, "moments_muB": {"cell": 1.0, "Si16": 0.43, "Si15": -0.38, "Si3": 0.31, "As145": 0.16}, "gap_eV": {"r²SCAN+rVV10": 0.42, "HSE06-D3(BJ)": 0.71}, "dipole_e_Å": -0.2, "other_bonds_since_the_reactants": "Si3–Si8, Si4–Si8 and Si24–As145 formed, and Si4–As145, Si8–Si20 and Si8–Si24 parted"}, {"state": "the path's end", "is": "a minimum", "energy_eV": 0.16, "bonded_neighbours_Å": {"Si8": "Si3 2.29, Si4 2.34, Ge7 2.71", "As145": "Si20 2.37, Si24 2.38, Ge7 2.54"}, "loewdin_charges_e": {"Si8": 0.16, "As145": -0.1, "mean of all atoms": 0.04}, "moments_muB": {"cell": 1.0, "Ge7": 0.22, "Si4": 0.11}, "gap_eV": {"r²SCAN+rVV10": 0.33, "HSE06-D3(BJ)": 0.57}, "dipole_e_Å": -0.23, "other_bonds_since_the_reactants": "Si3–Si8, Si4–Si8, Ge7–As145 and Si24–As145 formed, and Si4–As145, Si8–Si20, Si8–Si24 and Si8–As145 parted"}]}, "structures": {"about": "Positions in Å of the reacting groups and the atoms that hold them, with the vacuum along +z. The slab is periodic in its plane, so two bonded atoms may be printed a cell apart. The minima and saddles are r²SCAN+rVV10's.", "the path's start": "Si3 8.27 -0.02 15.01; Si4 10.60 0.16 14.99; Ge7 8.19 3.84 15.69; Si8 10.56 3.72 15.03; Si20 11.50 1.99 13.64; Si24 11.41 5.73 14.07; As145 11.83 1.91 16.01", "saddle 1": "Si3 8.73 -0.03 14.69; Si4 10.94 -0.01 15.41; Ge7 7.85 3.92 15.70; Si8 10.17 4.22 15.29; Si20 11.50 1.77 13.92; Si24 11.33 5.87 14.00; As145 12.28 3.50 15.40", "saddle 2": "Si3 8.39 0.07 15.19; Si4 10.81 0.18 15.10; Ge7 7.86 3.61 15.69; Si8 9.80 2.06 16.24; Si20 11.48 1.96 13.72; Si24 11.38 5.72 14.01; As145 11.48 3.67 15.32", "the path's end": "Si3 8.28 -0.08 14.96; Si4 10.84 0.21 15.16; Ge7 8.70 3.58 15.53; Si8 9.28 1.16 16.61; Si20 11.48 2.03 13.82; Si24 11.42 5.77 13.95; As145 11.22 3.84 15.33"}, "notes_on_the_results": {"doubts": ["In at least one state a bare dimer is flat, with opposed spins, where the clean face's are buckled. ", "The program warned of the lowest product in HSE06-D3(BJ) (dispersion reference change)."]}, "run_times": ["relaxations with the learned potential PET-MAD and D3(BJ), 5 runs (145 atoms): 59 to 451 s each on 8 vCPUs (AMD EPYC, Intel Xeon).", "r²SCAN+rVV10 relaxation in our DFT code, with the learned potential PET-MAD choosing the steps, 10 runs (145 atoms): 205 to 819 s each on 16 vCPUs (AMD EPYC).", "r²SCAN+rVV10 single point in our DFT code, with a search for lower electronic states, 16 runs (145 atoms): 139 to 514 s each on 16 vCPUs (AMD EPYC, Intel Xeon).", "search for the step's paths with the learned potential PET-MAD and D3(BJ) (145 atoms): 4,962 s on 16 vCPUs (AMD EPYC).", "r²SCAN+rVV10 search for saddles and their ends in our DFT code, with the learned potential PET-MAD choosing the steps (145 atoms): 22,850 s on 16 vCPUs (AMD EPYC).", "rev-vdW-DF2 single point in our DFT code, with a search for lower electronic states, 2 runs (145 atoms): 137 to 302 s each on 16 vCPUs (AMD EPYC, Intel Xeon).", "RPBE single point in our DFT code, with a search for lower electronic states, 2 runs (145 atoms): 136 to 137 s each on 16 vCPUs (AMD EPYC).", "HSE06-D3(BJ) single point in our DFT code, with a search for lower electronic states, 2 runs (145 atoms): 29 to 31 s each on one H200.", "rev-vdW-DF2 single points on 3 structures in our DFT code, with a search for lower electronic states (145 atoms): 834 s on 16 vCPUs (AMD EPYC).", "RPBE single points on 3 structures in our DFT code, with a search for lower electronic states (145 atoms): 676 s on 16 vCPUs (AMD EPYC).", "HSE06-D3(BJ) single points on 3 structures in our DFT code, with a search for lower electronic states (145 atoms): 78 s on one H200.", "r²SCAN+rVV10 force constants by finite differences in our DFT code, 4 runs (145 atoms): 1,261 to 1,712 s each on 16 vCPUs (AMD EPYC)."]}